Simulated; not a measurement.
{"formula": "HgZn3Te4", "space_group": "Pmn2_1", "property": "point defect", "of": {"defect": "Te on Hg's site"}, "method": {"name": "HSE06 supercell at one k-point, with the atoms held where r²SCAN+rVV10 left them after a search in PBEsol, and corrected for its size", "program": "VASP 6.6.1, with our DFT code for the band gap and the permittivities, and pydefect 0.10.1 for the correction", "known_error": "This sort of defect wasn't checked systematically, but donors' levels deeper than 0.1 eV were 0.3 eV from measured ones on average, and anion vacancies' 0.5 eV."}, "notes": ["Charges from +4 to −2 were calculated, in a supercell of 48 atoms whose images lie 10.4 Å apart. There, at one mean-value k-point, away from Γ, VASP relaxed 28 defect structures with PBEsol, and then, with r²SCAN+rVV10, the best at each charge that the defect held. A relaxation stops, often at its first step in the second functional, once it is predicted to gain under 4 meV more in the first or 8 meV in the second, and that gain is counted. One that runs out of steps may have up to 50 meV left. The size correction (after Kumagai and Oba) uses a static permittivity of 11.6 to 12.3 by axis.", "Only the nearest neighbours are listed, so longer bonds may be left out.", "The remaining notes are on the crystal's structure and ground state.", "Without spin–orbit coupling, a narrow gap in r²SCAN+rVV10 of a compound of Sb, Te, Hg or Tl can be too wide as well as too narrow.", "With spin–orbit coupling a gap in r²SCAN+rVV10 is usually too narrow, so it needn't be nearer the real one than the gap without."], "caution": "Some of these results are doubtful; see the notes after them.", "structure": {"cell": {"a": 8.719, "b": 7.549, "c": 7.193}, "sites": [["Hg", "2a", 0, 0.1658, 0], ["Zn", "2a", 0, 0.8273, 0.4953], ["Zn", "4b", 0.2496, 0.335, 0.4935], ["Te", "2a", 0, 0.1617, 0.3906], ["Te", "2a", 0, 0.8155, 0.8617], ["Te", "4b", 0.2388, 0.6594, 0.3604]], "relaxed_in": "r²SCAN+rVV10", "starting_structure": "a calculated one from the Alexandria database"}, "values": {"host_band_gap_eV": 1.64, "stable_charges": [2, 1, 0, -2], "further_charges_may_be_stable": true, "transition_levels": [{"charges": "+2/+1", "above_valence_band_eV": 0.02, "below_conduction_band_eV": 1.63}, {"charges": "+1/0", "above_valence_band_eV": 0.22, "below_conduction_band_eV": 1.42}, {"charges": "0/-2", "above_valence_band_eV": 1.24, "below_conduction_band_eV": 0.4}]}, "ground_state": {"method": "r²SCAN+rVV10", "program": "our DFT code", "energy_above_hull_meV_per_atom": 9, "magnetic_order": "none"}, "notes_on_the_results": {"notes": ["VASP then ran HSE06 on five of the defect's structures and on the perfect cell, with the atoms held. Those are the states that were stable in r²SCAN or might become so, and the hybrid hasn't tested any other charge. The valence-band top is the perfect cell's highest level, moved by r²SCAN's step from its k-point to the true top, and the gap of 1.6 eV is HSE06's by our DFT code. These values leave out spin–orbit coupling, which narrows the ground state's gap by 0.25 eV.", "As the Fermi level rises through the gap, the defect's charge goes from +2 to +1, then 0, then −2. (+2/+1) lies 0.02 eV above the valence-band top and 1.63 eV below the conduction-band bottom. (+1/0) lies 0.22 eV above the valence-band top and 1.42 eV below the conduction-band bottom. (0/−2) lies 1.24 eV above the valence-band top and 0.40 eV below the conduction-band bottom. It takes more than one electron at once, but there the charge −1 lies 0.08 eV higher, so near that a negative U isn't shown.", "Counting from the valence-band top, the study from r²SCAN+rVV10's energies, in the same gap, has (+2/+1) at 0.03 eV; (+1/0) at 0.23 eV; (0/−2) at 1.17 eV.", "At a charge of +2, it has 4 Te at 2.92 to 3.05 Å, where Hg had 4 Te at 2.82 Å. At a charge of +1, with one unpaired electron and 83% of the atoms' spin on two Te, it has 4 Te at 2.90 to 3.36 Å, where Hg had 4 Te at 2.82 Å, and lies 0.6 Å off the site. At a charge of 0, it has 3 Te at 2.92 Å, where Hg had 4 Te at 2.82 Å (of which 1 Te is now 3.68 Å away), and lies 1.0 Å off the site. At a charge of −2, it has 2 Zn at 2.63 to 3.15 Å and 2 Te at 2.82 to 3.01 Å, where Hg had 4 Te at 2.82 Å (of which 2 Te are now 3.84 Å away), and lies 1.9 Å off the site, and one Te atom has moved 1.2 Å away from the defect's site.", "That near the valence-band top, and at so high a charge, (+2/+1) may not lie in the gap at all, given the error of the correction for the cell's size.", "The charge +1 is stable by only 0.10 eV, which is within this method's error, so it may not be stable at all."]}, "run_times": {"this_property": ["Our DFT code, r²SCAN single point, 2 runs (16 atoms): 12 s (24 k-points) and 52 s (96 k-points) on 4 vCPUs.", "Our DFT code, r²SCAN single point with band energies (16 atoms, 24 k-points, bands at 54 k-points): 18 s on 16 vCPUs (AMD EPYC).", "Our DFT code, r²SCAN single point with band energies, 2 runs (16 atoms): 21 s (54 k-points, bands at 4 k-points) and 34 s (24 k-points, bands at 9 k-points) on 4 vCPUs.", "Our DFT code, HSE06 single point with band energies (16 atoms, 36 k-points, bands at 2 k-points): 2.8 min on 32 vCPUs (AMD EPYC).", "Our DFT code, r²SCAN DFPT Γ-point phonons, permittivity and Born charges with their ground state (16 atoms, 48 k-points, 180-point k-mesh for the density and further k-points of its own for the field's response): 13 min on 16 vCPUs (Intel Xeon).", "pydefect, finite-size charge corrections, 30 runs: 2 to 3 s each on 4 vCPUs (AMD EPYC), summing to 75 s.", "Its runs, timed or not, include those on the perfect crystal, and the semilocal search for the defect's structures."]}}